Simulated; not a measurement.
{"formula": "Fe2TiO5", "space_group": "Cmcm", "property": "magnetic ordering temperature, exchange couplings and magnons", "method": {"name": "r²SCAN linear response, with a classical Monte Carlo", "program": "The DFT code and UppASD 6.0.2"}, "notes": ["These values belong to the calculated collinear order, which may well not be the real one, and another order would have others.", "The spins are turned slightly, with all the electrons free to relax, and the energy is mapped on E = −Σ J e·e over pairs of unit vectors, so a positive J favours parallel spins.", "The response leaves out the U with which the crystal was relaxed.", "The model leaves out anisotropy, which can hold a collinear order against a small gain.", "The Curie–Weiss temperature is much rougher than an ordering temperature, and can have the wrong sign where couplings compete.", "A coupling's neighbours are the number of such pairs that an atom of its first site has, on average.", "With the same couplings, quantum spins S would have mean-field and Curie–Weiss temperatures (S + 1)/S times as large as these classical ones.", "The remaining notes are on the crystal's structure and ground state.", "A real form can lie above another if it is made at high pressure or temperature. DFT can also misrank two forms, as r²SCAN puts rutile above anatase, and hcp Co above bcc.", "In our tests on oxides, the gap in r²SCAN with a U missed measured ones by 0.5 eV on average, and was about as often too wide as too narrow.", "r²SCAN+U can choose the wrong magnetic order, or give one to a crystal that really has none."], "structure": {"cell": {"a": 3.734, "b": 9.875, "c": 9.945}, "sites": [["Fe", "8f", 0, 0.14, 0.0623], ["Ti", "4c", 0, 0.8191, 0.25], ["O", "4c", 0, 0.2527, 0.25], ["O", "8f", 0, 0.0474, 0.6188], ["O", "8f", 0, 0.3064, 0.5783]], "relaxed_in": "r²SCAN+U (U = 2.5 eV on Fe and 1.4 eV on Ti)", "starting_structure": "a calculated one from the Materials Project"}, "values": {"neel_temperature_K": null, "mean_field_temperature_K": 569, "curie_weiss_temperature_K": -681, "model_keeps_the_order": false, "magnon_bandwidth_meV": null, "mean_spins_with_what_they_induce_μB": {"Fe": 4.81}, "chief_couplings": [{"pair": "Fe–Fe", "distance_Å": 3.03, "neighbours": 1, "spins": "opposed", "J_meV": -9.0}, {"pair": "Fe–Fe", "distance_Å": 3.12, "neighbours": 2, "spins": "half opposed", "J_meV": -7.9}, {"pair": "Fe–Fe", "distance_Å": 3.73, "neighbours": 2, "spins": "opposed", "J_meV": -61.3}, {"pair": "Fe–Fe", "distance_Å": 3.73, "neighbours": 1, "spins": "opposed", "J_meV": -16.0}, {"pair": "Fe–Fe", "distance_Å": 5.28, "neighbours": 2, "spins": "parallel", "J_meV": -2.0}, {"pair": "Fe–Fe", "distance_Å": 5.28, "neighbours": 4, "spins": "half opposed", "J_meV": -0.5}, {"pair": "Fe–Fe", "distance_Å": 6.21, "neighbours": 1, "spins": "opposed", "J_meV": -3.3}]}, "ground_state": {"method": "r²SCAN+U", "program": "dft", "energy_above_hull_meV_per_atom": 28, "magnetic_order": "antiferromagnetic"}, "notes_on_the_results": {"notes": ["In this calculation it is an insulator.", "All of one atom's couplings add up to: Fe +149 meV. In such a sum each counts as positive where it favours this order. The model fades them out between 7 and 14 Å, and each sum is of the faded ones, though the chief couplings are given whole. In the model, parallel spins lie 162 meV per spin above this order, with the structure held.", "Cooling periodic samples in UppASD finds nothing that counts as another order, but minimising the model's energy in our own scripts finds a coplanar state, such as a spiral, 0.14 meV per spin below this order. That gain is 0.2% of that state's energy. In that state the Fe–Fe pairs at 3.12 Å that are parallel in this order have a mean cosine of −0.03, and the Fe–Fe pairs at 3.12 Å that are opposed in this order have a mean cosine of −0.03.", "In a classical Monte Carlo (UppASD) a sample that wasn't shaped for the lower state orders at 128 K, against 569 K in mean field. Since that state isn't the collinear order that was calculated, only the mean-field figure, which is nearly the same for both, is given as a value. In one direction the order has next to no stiffness, so the Monte Carlo's figure depends much on the shape of the sample that was simulated, and isn't given as a value.", "The response is on a k-mesh of 48 points, with a smearing of 0.05 eV.", "For Cr, Mn, Fe and Ni, r²SCAN's couplings are usually too strong (judging by Alaei et al., arXiv:2504.15764). Classical spins order too low, which partly hides that in the temperature.", "The remaining notes are on the crystal's structure and ground state.", "Another structure of this formula, one from the Materials Project in space group Cmc2_1, lies 9 meV per atom below the crystal."]}, "run_times": {"this_property": ["r²SCAN single point (32 atoms, 40 k-points, spin-polarised, light settings): 10 s on 16 vCPUs (AMD EPYC).", "r²SCAN single point with exchange couplings (32 atoms, 48 k-points, spin-polarised): 8.2 min on 16 vCPUs (Intel Xeon).", "UppASD, classical Heisenberg Monte Carlo temperature scan with the model's ground state and spin waves (8 spins and 960 couplings per cell, supercells of some thousands of spins): 2.9 min on 2 vCPUs (AMD EPYC).", "Together these used 2.3 vCPU-hours."]}}